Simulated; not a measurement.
{"formula": "C14H14O3S", "space_group": "P-1", "property": "electric field gradients and quadrupole couplings", "method": {"name": "r²SCAN+rVV10", "program": "dft", "known_error": "In our tests on 74 crystals, 83 quadrupole couplings of various elements lay typically 10% from the measured ones, and within 25% four times in five, though small ones can be far off."}, "notes": ["The gradients are for atoms at rest. Vzz is the tensor's principal value of largest size. A coupling is the size of eQVzz/h, for the isotope's tabulated quadrupole moment Q (Stone, IAEA, INDC(NDS)-0833, 2021). A site's number counts its element's sites in the structure's order.", "Our tests had no ²H. Where water or a CH₃, NH₃ or NH₄ group turns, a measured coupling is an average, and can be far smaller.", "The remaining notes are on the crystal's structure and ground state.", "In a crystal of molecules, the gap in r²SCAN+rVV10 was typically 35 to 45% narrower than by G₀W₀ in our tests."], "caution": "Some of these results are doubtful; see the notes after them.", "structure": {"cell": {"a": 6.862, "b": 8.09, "c": 10.791, "alpha": 78.54, "beta": 84.48, "gamma": 84.99}, "sites": [["C", "2i", 0.0206, 0.2542, 0.0384], ["C", "2i", 0.0421, 0.7211, 0.7289], ["C", "2i", 0.0544, 0.7688, 0.0732], ["C", "2i", 0.0677, 0.1766, 0.831], ["C", "2i", 0.1096, 0.6869, 0.8606], ["C", "2i", 0.1279, 0.6814, 0.5004], ["C", "2i", 0.1477, 0.6084, 0.6418], ["C", "2i", 0.2229, 0.2199, 0.0494], ["C", "2i", 0.2613, 0.8277, 0.4606], ["C", "2i", 0.2686, 0.1452, 0.8424], ["C", "2i", 0.2901, 0.6094, 0.8847], ["C", "2i", 0.3448, 0.1686, 0.9519], ["C", "2i", 0.367, 0.5837, 0.6557], ["C", "2i", 0.4303, 0.5603, 0.7883], ["H", "2i", 0.0059, 0.1577, 0.7464], ["H", "2i", 0.0242, 0.277, 0.5174], ["H", "2i", 0.0618, 0.8554, 0.6894], ["H", "2i", 0.088, 0.4841, 0.6675], ["H", "2i", 0.1149, 0.2933, 0.2681], ["H", "2i", 0.1757, 0.5828, 0.4457], ["H", "2i", 0.2096, 0.7442, 0.0851], ["H", "2i", 0.1959, 0.948, 0.4814], ["H", "2i", 0.2886, 0.2386, 0.1323], ["H", "2i", 0.3207, 0.847, 0.362], ["H", "2i", 0.3376, 0.5813, 0.9801], ["H", "2i", 0.3623, 0.1017, 0.7669], ["H", "2i", 0.4319, 0.4788, 0.6123], ["H", "2i", 0.5009, 0.1469, 0.9619], ["O", "2i", 0.3557, 0.2726, 0.5151], ["O", "2i", 0.4008, 0.4974, 0.1918], ["O", "2i", 0.4764, 0.8962, 0.6376], ["S", "2i", 0.4666, 0.7723, 0.5586]], "relaxed_in": "r²SCAN+rVV10", "starting_structure": "a measured one from the Crystallography Open Database"}, "values": {"sites": {"C1": {"Vzz_1e21_V_per_m2": 2.44, "asymmetry": 0.46}, "C2": {"Vzz_1e21_V_per_m2": -0.76, "asymmetry": 0.48}, "C3": {"Vzz_1e21_V_per_m2": 3.23, "asymmetry": 0.13}, "C4": {"Vzz_1e21_V_per_m2": 2.89, "asymmetry": 0.24}, "C5": {"Vzz_1e21_V_per_m2": 4.19, "asymmetry": 0.31}, "C6": {"Vzz_1e21_V_per_m2": 1.27, "asymmetry": 0.83}, "C7": {"Vzz_1e21_V_per_m2": -0.93, "asymmetry": 0.73}, "C8": {"Vzz_1e21_V_per_m2": 3.21, "asymmetry": 0.13}, "C9": {"Vzz_1e21_V_per_m2": 2.33, "asymmetry": 0.2}, "C10": {"Vzz_1e21_V_per_m2": 3.43, "asymmetry": 0.04}, "C11": {"Vzz_1e21_V_per_m2": 2.17, "asymmetry": 0.42}, "C12": {"Vzz_1e21_V_per_m2": 3.02, "asymmetry": 0.11}, "C13": {"Vzz_1e21_V_per_m2": 2.1, "asymmetry": 0.17}, "C14": {"Vzz_1e21_V_per_m2": 4.35, "asymmetry": 0.29}, "H1": {"Vzz_1e21_V_per_m2": 2.93, "asymmetry": 0.06, "isotope": "2H", "quadrupole_coupling_size_MHz": 0.202, "highest_NQR_line_MHz": 0.155}, "H2": {"Vzz_1e21_V_per_m2": 2.66, "asymmetry": 0.02, "isotope": "2H", "quadrupole_coupling_size_MHz": 0.184, "highest_NQR_line_MHz": 0.139}, "H3": {"Vzz_1e21_V_per_m2": 2.68, "asymmetry": 0.05, "isotope": "2H", "quadrupole_coupling_size_MHz": 0.185, "highest_NQR_line_MHz": 0.141}, "H4": {"Vzz_1e21_V_per_m2": 2.69, "asymmetry": 0.01, "isotope": "2H", "quadrupole_coupling_size_MHz": 0.186, "highest_NQR_line_MHz": 0.14}, "H5": {"Vzz_1e21_V_per_m2": 2.72, "asymmetry": 0.06, "isotope": "2H", "quadrupole_coupling_size_MHz": 0.188, "highest_NQR_line_MHz": 0.144}, "H6": {"Vzz_1e21_V_per_m2": 2.67, "asymmetry": 0.02, "isotope": "2H", "quadrupole_coupling_size_MHz": 0.185, "highest_NQR_line_MHz": 0.139}, "H7": {"Vzz_1e21_V_per_m2": 2.89, "asymmetry": 0.08, "isotope": "2H", "quadrupole_coupling_size_MHz": 0.2, "highest_NQR_line_MHz": 0.154}, "H8": {"Vzz_1e21_V_per_m2": 2.76, "asymmetry": 0.02, "isotope": "2H", "quadrupole_coupling_size_MHz": 0.191, "highest_NQR_line_MHz": 0.144}, "H9": {"Vzz_1e21_V_per_m2": 2.88, "asymmetry": 0.09, "isotope": "2H", "quadrupole_coupling_size_MHz": 0.199, "highest_NQR_line_MHz": 0.154}, "H10": {"Vzz_1e21_V_per_m2": 2.79, "asymmetry": 0.03, "isotope": "2H", "quadrupole_coupling_size_MHz": 0.193, "highest_NQR_line_MHz": 0.146}, "H11": {"Vzz_1e21_V_per_m2": 2.7, "asymmetry": 0.08, "isotope": "2H", "quadrupole_coupling_size_MHz": 0.187, "highest_NQR_line_MHz": 0.144}, "H12": {"Vzz_1e21_V_per_m2": 2.84, "asymmetry": 0.06, "isotope": "2H", "quadrupole_coupling_size_MHz": 0.196, "highest_NQR_line_MHz": 0.15}, "H13": {"Vzz_1e21_V_per_m2": 2.68, "asymmetry": 0.02, "isotope": "2H", "quadrupole_coupling_size_MHz": 0.185, "highest_NQR_line_MHz": 0.14}, "H14": {"Vzz_1e21_V_per_m2": 2.9, "asymmetry": 0.06, "isotope": "2H", "quadrupole_coupling_size_MHz": 0.201, "highest_NQR_line_MHz": 0.153}, "O1": {"Vzz_1e21_V_per_m2": 12.2, "asymmetry": 0.09, "Vzz_axis": "towards a neighbouring S", "isotope": "17O", "quadrupole_coupling_size_MHz": 7.53, "highest_NQR_line_MHz": 2.25}, "O2": {"Vzz_1e21_V_per_m2": -17.5, "asymmetry": 0.16, "Vzz_axis": "at 90° to its shortest bond (to C)", "isotope": "17O", "quadrupole_coupling_size_MHz": 10.8, "highest_NQR_line_MHz": 3.23}, "O3": {"Vzz_1e21_V_per_m2": 12.2, "asymmetry": 0.08, "Vzz_axis": "towards a neighbouring S", "isotope": "17O", "quadrupole_coupling_size_MHz": 7.57, "highest_NQR_line_MHz": 2.27}, "S": {"Vzz_1e21_V_per_m2": 1.4, "asymmetry": 0.64, "isotope": "33S", "quadrupole_coupling_size_MHz": 2.34, "highest_NQR_line_MHz": 1.25}}}, "ground_state": {"method": "r²SCAN+rVV10", "program": "dft", "energy_above_hull_meV_per_atom": 191, "magnetic_order": "none"}, "notes_on_the_results": {"notes": ["By Löwdin's projections, O1's p orbital along the axis of Vzz holds 1.44 electrons, and the two across it 1.76 each on average; O2's p orbital along the axis of Vzz holds 1.86 electrons, and the two across it 1.45 each on average; O3's p orbital along the axis of Vzz holds 1.45 electrons, and the two across it 1.76 each on average. These counts move charge from anions to cations, so they compare only between sites with like neighbours, and to about 0.03 electron. In our tests such counts followed large changes of a gradient, but not always those of about 10%.", "Where the asymmetry is near 1, Vzz's sign and axis say little.", "The remaining notes are on the crystal's structure and ground state.", "Its volume ends 6% smaller than in the measured structure from which it began. The calculation leaves out thermal and zero-point expansion."]}, "run_times": {"this_property": ["r²SCAN+rVV10 single point with electric field gradients (64 atoms, 72 k-points): 20 s on 16 vCPUs (AMD EPYC).", "r²SCAN+rVV10 single point (64 atoms, 72 k-points): 23 s on 16 vCPUs (AMD EPYC).", "Together these used 11 vCPU-minutes."]}}